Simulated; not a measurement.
{"formula": "RaMn(SO4)2", "space_group": "C2/m", "property": "electric field gradients and quadrupole couplings", "method": {"name": "r²SCAN+U (U = 1.7 eV on Mn)", "program": "dft", "known_error": "In our tests on 74 crystals, none a known magnet or with a U, 83 quadrupole couplings lay typically 10% from the measured ones, but small ones can be far off, and in four salts with nearly degenerate d orbitals Fe's Mössbauer splittings were mostly 1.6 to 3 times too large."}, "notes": ["The gradients are for atoms at rest. Vzz is the tensor's principal value of largest size. A coupling is the size of eQVzz/h, for the isotope's tabulated quadrupole moment Q (Stone, IAEA, INDC(NDS)-0833, 2021). A site's number counts its element's sites in the structure's order.", "We haven't compared a gradient at Ra with measurement, so the known error doesn't cover it.", "The gradients are those of the magnetic state, whose order, uneven filling of the orbitals or slight distortion can give a site a gradient or an asymmetry that the structure's symmetry forbids. Where it makes a site's atoms differ, the largest is given. An NQR line leaves out the hyperfine field of that order, which would split it.", "The values leave out spin–orbit coupling.", "The remaining notes are on the crystal's structure and ground state.", "Nearly all the compounds of Ra from which the hull is built are copies of like elements' compounds, so a missing competing phase is likelier than usual.", "In our tests on oxides of divalent Mn or Ni, the gap in r²SCAN with a U was mostly too narrow, by up to 1.8 eV.", "r²SCAN+U can choose the wrong magnetic order, or give one to a crystal that really has none."], "caution": "The crystal's structure or ground state is in some doubt; see the notes after the results.", "structure": {"cell": {"a": 8.483, "b": 5.331, "c": 8.077, "beta": 94.61}, "sites": [["Ra", "2a", 0, 0, 0], ["Mn", "2c", 0, 0, 0.5], ["S", "4i", 0.3719, 0, 0.7137], ["O", "4i", 0.2423, 0, 0.5843], ["O", "4i", 0.3166, 0, 0.8843], ["O", "8j", 0.0284, 0.2729, 0.3015]], "relaxed_in": "r²SCAN+U (U = 1.7 eV on Mn)", "starting_structure": "a guess, made by putting other elements into a structure that a learned potential had relaxed, and scaling its cell"}, "values": {"sites": {"Ra": {"Vzz_1e21_V_per_m2": -29.0, "asymmetry": 0.39}, "Mn": {"Vzz_1e21_V_per_m2": -1.78, "asymmetry": 0.12, "Vzz_axis": "at 19° to its shortest bond (to O)", "isotope": "55Mn", "quadrupole_coupling_size_MHz": 14.2, "highest_NQR_line_MHz": 4.24}, "S": {"Vzz_1e21_V_per_m2": -0.66, "asymmetry": 0.14, "isotope": "33S", "quadrupole_coupling_size_MHz": 1.1, "highest_NQR_line_MHz": 0.553}, "O1": {"Vzz_1e21_V_per_m2": 14.0, "asymmetry": 0.13, "isotope": "17O", "quadrupole_coupling_size_MHz": 8.68, "highest_NQR_line_MHz": 2.6}, "O2": {"Vzz_1e21_V_per_m2": 13.4, "asymmetry": 0.0, "isotope": "17O", "quadrupole_coupling_size_MHz": 8.29, "highest_NQR_line_MHz": 2.49}, "O3": {"Vzz_1e21_V_per_m2": 13.7, "asymmetry": 0.12, "isotope": "17O", "quadrupole_coupling_size_MHz": 8.5, "highest_NQR_line_MHz": 2.54}}}, "ground_state": {"method": "r²SCAN+U", "program": "dft", "energy_above_hull_meV_per_atom": 18, "magnetic_order": "antiferromagnetic"}, "notes_on_the_results": {"notes": ["By Löwdin's projections, Mn's d orbitals hold 5.18 electrons, and dxy + dx²−y² − (dxz + dyz)/2 − dz² is 0.00, with z along the axis of Vzz. These counts move charge from anions to cations, so they compare only between sites with like neighbours, and to about 0.03 electron. A positive imbalance makes Vzz more positive, but uneven p orbitals, which aren't counted, often outweigh it.", "The remaining notes are on the crystal's structure and ground state.", "The crystal's relaxation moved far from the starting structure."]}, "run_times": {"this_property": ["r²SCAN+U single point with electric field gradients (24 atoms, 120 k-points, spin-polarised): 84 s on 16 vCPUs (Intel Xeon).", "r²SCAN+U single point (24 atoms, 120 k-points, spin-polarised): 35 s on 16 vCPUs (AMD EPYC).", "Together these used 32 vCPU-minutes."]}}